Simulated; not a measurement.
{"formula": "CaMnHf2N4", "space_group": "Cmcm", "property": "magnetic ground state among collinear orders", "method": {"name": "r²SCAN", "program": "dft", "known_error": "On metals of V to Ni other than oxides and halides in our tests, it told rightly whether a magnet has a net moment or is an antiferromagnet in 82 of 96, made strong magnets' net moments 14% too large on average, and gave moments to 13 of 22 that have no magnetic order. Its competing phases and elements may have used any of our builds. Put on one zero, their energies agreed within 0.13 meV per atom in nine of ten, but about one magnetic run in fifty ended in another state."}, "notes": ["The moments are spins alone, and a site's is that within a sphere whose radius is about 0.4 of its atom's shortest bond.", "A label such as N3 counts that element's sites, in the structure's order.", "The values with spin–orbit coupling rest on a further run, with no atom moved and the spins started along c. All the others leave it out.", "Plain r²SCAN's moments in the antiferromagnetic metals that we tested were about right where the measured ones are large, but 1 to 2 μB too high where those are about 2 μB or less. Plain r²SCAN also gives moments, small or large, to many metals that have no magnetic order."], "caution": "Some of these results are doubtful; see the notes after them.", "values": {"magnetic_order": "antiferromagnetic", "kind_of_order_is_decided_in_this_method": true, "net_moment_μB_per_formula_unit": 0.0, "site_moments_μB": {"Mn": [3.1, -3.1], "N3": [0.05, -0.05]}, "with_spin_orbit": {"sizes_of_spin_moments_μB": {"Mn": 3.1}}, "without_it_on_the_same_k_points": {"sizes_of_spin_moments_μB": {"Mn": 3.1}}, "list_of_orders": [{"order": "the ground state's order (spins opposed in all of the Mn–Mn pairs at 3.24 Å, half at 6.19 Å and half at 6.71 Å)", "energy_meV_per_magnetic_atom": -315}, {"order": "spins opposed in all of the Mn–Mn pairs at 3.24 Å, half at 6.19 Å and all at 6.71 Å", "energy_meV_per_magnetic_atom": -314}, {"order": "spins opposed in all of the Mn–Mn pairs at 3.24 Å, half at 6.19 Å and none at 6.71 Å", "energy_meV_per_magnetic_atom": -312}, {"order": "spins opposed in half of the Mn–Mn pairs at 3.24 Å, 3/4 at 6.19 Å and none at 6.71 Å", "energy_meV_per_magnetic_atom": -212}, {"order": "parallel spins", "energy_meV_per_magnetic_atom": 0}]}, "structure": {"cell": {"a": 3.23, "b": 10.953, "c": 11.38}, "sites": [["Ca", "4c", 0, 0.1018, 0.25], ["Mn", "4c", 0, 0.8356, 0.25], ["Hf", "8f", 0, 0.367, 0.0481], ["N", "4a", 0, 0, 0], ["N", "4c", 0, 0.4375, 0.25], ["N", "8f", 0, 0.261, 0.6055]], "relaxed_in": "r²SCAN", "starting_structure": "a calculated one from the Alexandria database"}, "ground_state": {"method": "r²SCAN", "program": "dft", "energy_above_hull_meV_per_atom": 87}, "notes_on_the_results": {"notes": ["By their coarse meshes of k-points, the list's energies can be several meV off.", "Spins are opposed in all of the Mn–Mn pairs at 3.23 Å. The spins form alternating (111) layers, 3.0 Å apart.", "This is the lowest state found from 11 collinear starts. The list's distances and energies, per Mn, are from rougher runs with fewer k-points, on the structure relaxed from parallel spins. With the two compared states relaxed and with the full k-points, this state lies 331 meV per Mn below parallel spins. The list leaves out further states, from −208 up.", "The ground state's bands, in r²SCAN, touch or overlap only slightly, and that functional can close a real gap."]}}